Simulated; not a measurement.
{"formula": "ScRu2", "space_group": "P6_3/mmc", "property": "shifts of the vibrations at Γ with pressure", "method": {"name": "harmonic modes at Γ, from force constants by perturbation theory in r²SCAN, in cells with 2% less and more volume, with the shape and atoms relaxed", "program": "The DFT code, with our own scripts for the modes and their slopes", "known_error": "In our only test on a metal, Sb, the slope was nearly twice the measured one, while in 14 insulators without moments, half of 62 measured slopes, all under 10 cm⁻¹ per GPa, were met within 0.4."}, "notes": ["A Grüneisen parameter is −d ln ν/d ln V, and a slope is that times the frequency over the bulk modulus, both at zero pressure and 0 K.", "In our tests, two codes' Grüneisen parameters differed by up to 0.15 for lines above 170 cm⁻¹, and mostly by up to 0.4 for those from 90 to 150, and none under 90 was compared. For a line near 90 cm⁻¹ that pressure softens fast, they were −5.9 and −4.4.", "In our tests on 20 non-magnetic metals in r²SCAN, 1.5 times the k-points along each axis changed the highest line's Grüneisen parameter by 3% or less in 18, and by 10 and 14% in the other two.", "The k-points can move a metal's low modes far: in our tests a denser mesh raised one by half in one metal, and made a large imaginary one real in another."], "caution": "Some of these results are doubtful; see the notes after them.", "values": {"highest_mode_slope_cm-1_per_GPa": 3.4, "highest_mode_gruneisen_parameter": 2.32, "least_gruneisen_parameter_of_modes_from_50_cm-1": -0.5, "modes": [{"frequency_cm-1": 67, "symmetry": "E1u", "allowed_in": "infrared", "gruneisen_parameter": 6.7, "slope_cm-1_per_GPa": 2.2, "kinetic_energy_and_motion": "Ru 94%"}, {"frequency_cm-1": 79, "symmetry": "E2g", "allowed_in": "Raman", "gruneisen_parameter": 2.3, "slope_cm-1_per_GPa": 0.9, "kinetic_energy_and_motion": "Ru 99%"}, {"frequency_cm-1": 88, "symmetry": "E2u", "allowed_in": "neither Raman nor infrared", "gruneisen_parameter": 2.3, "slope_cm-1_per_GPa": 1.0, "kinetic_energy_and_motion": "Ru 62%, Sc 38%"}, {"frequency_cm-1": 114, "symmetry": "B1u", "allowed_in": "neither Raman nor infrared", "gruneisen_parameter": -0.5, "slope_cm-1_per_GPa": -0.3, "kinetic_energy_and_motion": "Ru 100%"}, {"frequency_cm-1": 119, "symmetry": "E2g", "allowed_in": "Raman", "gruneisen_parameter": 4.4, "slope_cm-1_per_GPa": 2.5, "kinetic_energy_and_motion": "Ru 83%, Sc 17%"}, {"frequency_cm-1": 120, "symmetry": "E1u", "allowed_in": "infrared", "gruneisen_parameter": 4.0, "slope_cm-1_per_GPa": 2.3, "kinetic_energy_and_motion": "Ru 76%, Sc 24%"}, {"frequency_cm-1": 120, "symmetry": "A2g", "allowed_in": "neither Raman nor infrared", "gruneisen_parameter": -0.3, "slope_cm-1_per_GPa": -0.2, "kinetic_energy_and_motion": "Ru 100%"}, {"frequency_cm-1": 138, "symmetry": "E2u", "allowed_in": "neither Raman nor infrared", "gruneisen_parameter": 1.2, "slope_cm-1_per_GPa": 0.8, "kinetic_energy_and_motion": "Ru 94%"}, {"frequency_cm-1": 161, "symmetry": "A2u", "allowed_in": "infrared", "gruneisen_parameter": 2.5, "slope_cm-1_per_GPa": 1.9, "kinetic_energy_and_motion": "Sc 71%, Ru 29%"}, {"frequency_cm-1": 163, "symmetry": "E1g", "allowed_in": "Raman", "gruneisen_parameter": 1.5, "slope_cm-1_per_GPa": 1.2, "kinetic_energy_and_motion": "Ru 100%"}, {"frequency_cm-1": 171, "symmetry": "B1g", "allowed_in": "neither Raman nor infrared", "gruneisen_parameter": 2.3, "slope_cm-1_per_GPa": 1.9, "kinetic_energy_and_motion": "Ru 97%"}, {"frequency_cm-1": 172, "symmetry": "E2u", "allowed_in": "neither Raman nor infrared", "gruneisen_parameter": 2.64, "slope_cm-1_per_GPa": 2.2, "kinetic_energy_and_motion": "Sc 57%, Ru 43%"}, {"frequency_cm-1": 180, "symmetry": "B1g", "allowed_in": "neither Raman nor infrared", "gruneisen_parameter": 1.74, "slope_cm-1_per_GPa": 1.5, "kinetic_energy_and_motion": "Sc 97%"}, {"frequency_cm-1": 203, "symmetry": "E1u", "allowed_in": "infrared", "gruneisen_parameter": 2.48, "slope_cm-1_per_GPa": 2.5, "kinetic_energy_and_motion": "Sc 52%, Ru 48%"}, {"frequency_cm-1": 205, "symmetry": "B2u", "allowed_in": "neither Raman nor infrared", "gruneisen_parameter": 2.1, "slope_cm-1_per_GPa": 2.1, "kinetic_energy_and_motion": "Ru 95%"}, {"frequency_cm-1": 223, "symmetry": "E1g", "allowed_in": "Raman", "gruneisen_parameter": 1.54, "slope_cm-1_per_GPa": 1.7, "kinetic_energy_and_motion": "Sc 100%"}, {"frequency_cm-1": 224, "symmetry": "A2u", "allowed_in": "infrared", "gruneisen_parameter": 2.82, "slope_cm-1_per_GPa": 3.1, "kinetic_energy_and_motion": "Ru 89%"}, {"frequency_cm-1": 238, "symmetry": "B2u", "allowed_in": "neither Raman nor infrared", "gruneisen_parameter": 1.66, "slope_cm-1_per_GPa": 1.9, "kinetic_energy_and_motion": "Sc 90%"}, {"frequency_cm-1": 241, "symmetry": "A1g", "allowed_in": "Raman", "gruneisen_parameter": 1.42, "slope_cm-1_per_GPa": 1.7, "kinetic_energy_and_motion": "Sc 90%"}, {"frequency_cm-1": 244, "symmetry": "E2g", "allowed_in": "Raman", "gruneisen_parameter": 1.86, "slope_cm-1_per_GPa": 2.2, "kinetic_energy_and_motion": "Sc 82%, Ru 18%"}, {"frequency_cm-1": 275, "symmetry": "A1g", "allowed_in": "Raman", "gruneisen_parameter": 2.44, "slope_cm-1_per_GPa": 3.3, "kinetic_energy_and_motion": "Ru 90%"}, {"frequency_cm-1": 302, "symmetry": "B2u", "allowed_in": "neither Raman nor infrared", "gruneisen_parameter": 2.32, "slope_cm-1_per_GPa": 3.4, "kinetic_energy_and_motion": "Ru 95%"}], "bulk_modulus_GPa": 205, "percent_change_of_axes_for_1_percent_of_volume": {"a": 0.3, "c": 0.41}}, "structure": {"cell": {"a": 5.096, "c": 8.607}, "sites": [["Sc", "4f", "1/3", "2/3", 0.0682], ["Ru", "2a", 0, 0, 0], ["Ru", "6h", 0.828, 0.656, 0.25]], "relaxed_in": "r²SCAN", "starting_structure": "a calculated one from the Materials Project"}, "ground_state": {"method": "r²SCAN", "program": "dft", "energy_above_hull_meV_per_atom": 0, "magnetic_order": "none"}, "notes_on_the_results": {"notes": ["If it's really a metal, free electrons largely hide the infrared lines.", "A separate calculation of its harmonic spectrum, by frozen waves, found no imaginary mode at its own wavevectors."]}, "run_times": {"this_property": ["r²SCAN relaxation in a fixed cell, 7 runs (12 atoms, 600 k-points, 3 steps): 14 to 24 s each on 16 vCPUs (AMD EPYC), summing to 2.0 min.", "r²SCAN DFPT Γ-point phonons with their ground state, 3 runs (12 atoms, 600 k-points): 16 to 20 min each on 16 vCPUs (AMD EPYC), summing to 55 min.", "Together these used 15 vCPU-hours."]}}